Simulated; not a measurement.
{"pair": "Ga–Tl", "atomic_numbers": [31, 81], "series": ["Short-range repulsion between Ga and another atom", "Short-range repulsion between Tl and another atom"], "about": "The energy of two neutral atoms as they're pushed together, over that of the separate atoms in the same method. It sets how an ion scatters and slows in plasma etching, sputtering and implantation. Each value is that of the lowest electronic state found with the nuclei at rest. A real collision can be too fast to stay in that state, and can eject electrons, and in a solid the neighbours change the last few eV.", "method": "All-electron calculations in PySCF, spin-unrestricted, with scalar relativity (spin-free X2C), Gaussian nuclei, density fitting and no spin–orbit coupling. The basis is Dyall's uncontracted all-electron triple-zeta one, to which we added even-tempered diffuse functions, and d and f functions in its gaps. It has no counterpoise correction. Of the functionals, r²SCAN is the main one, and only ωB97M-V has a term for dispersion.", "search": "At each distance r²SCAN searched the spins and the numbers of filled σ, π, δ and φ orbitals, in the like double-zeta basis, with real orbitals and the symmetry C2v. It moved one electron at a time, tried the neighbouring distances' configurations and orbitals, and tried opposite spins on the two atoms. The other methods ranked up to twelve of its configurations within 2 eV of its lowest, in that basis. Its own lowest few and each of theirs were then run in the triple-zeta basis, where each method gives its lowest. They all start from r²SCAN's orbitals, so they can miss a state that it puts higher or lacks, as where Hartree–Fock would part the two spins further, or slide into another of the same symmetry. No solution's stability was tested, so one may be a saddle point, and too high. For each free atom, up to eight within 2 eV were run in every method. A d-block atom was also run from every high-spin filling of its s and d orbitals, and of their hybrids. Under about 100 eV, Hartree–Fock then made a like search of its own for the pair, and gives the lower of its two results. MP2 and CCSD(T) weren't run on that search's states.", "correlated_methods": "CCSD(T) is unrestricted MP2 in the triple-zeta basis, plus the difference between CCSD(T) and MP2 in the double-zeta one, without its highest empty orbitals. For the pair it's the lowest over the configurations that are lowest in r²SCAN, ωB97M-V or MP2. A run with an amplitude over 0.6 has broken down, and isn't counted, for the pair or for an atom. CCSD(T) also needs the same Hartree–Fock determinant in both bases. So under 100 eV it isn't given where a jump in the difference between their MP2 correlation energies suggests otherwise, as at about 0.2% of points. MP2 and CCSD(T) correlate the outer 26 of the 112 electrons, and are given only at distances where a gap still lies between those and the rest. In MP2 tests of four heavy pairs that freeze shallow shells, that raised the repulsion by up to 4% at 20 to 110 eV, and by up to 16% at a few eV.", "formulas": "ZBL, Kr–C and Molière aren't calculations of this pair. They're the general screened Coulomb formulas that simulators of sputtering and implantation use, with the last two on Firsov's screening length, as in SDTrimSP's manual (Mutzke et al., report IPP 2019-02).", "numerical_checks": "A sample of 89 pairs was searched again, about twice as widely. Atoms with open d shells are the hardest to search, and there is one such atom in 39 of those pairs, and two in 14. Of the sample's 1845 distances, the second search was over 0.05 eV lower at 5 (at worst by 0.08 eV, for Mg–La at 2.2 Å, or 4% of its energy of 2.11 eV), and the first at 4 (at worst by 0.12 eV, for Br–Zr at 2 Å, or 7.1% of its energy of -1.67 eV). At 24 test geometries of 12 pairs, a much finer grid, exact integrals on the same density, and dropping fewer nearly dependent functions each moved r²SCAN's repulsion by at most 0.004 eV, and at most 0.7%.", "lab_check": "This sort of pair hasn't been checked against measurements, which we have only for pairs of noble gases. Pairs of noble gases missed our check against 26 curves of 14 pairs, which were fitted to the scattering of fast beams between 1954 and 1974, and mostly come from one review (Leonas, Sov. Phys. Usp. 15, 266 (1973)). At the middles of those curves, from 0.4 to 78 eV, r²SCAN's closest approach is off by a mean 5.4% (the mark was 5%, the signed mean is +3.7% and the worst 13%), CCSD(T)'s by 5.4% and the ZBL formula's by 9.7%. In its changes between pairs, of a mean 0.61 Å, r²SCAN is off by 21% (the mark was a third), with the right sign in 219 of the 222 over 0.1 Å.", "doubts": ["All the methods lack spin–orbit coupling, which is strong in Tl. In rough tests of six pairs with W, Pt, Pb or Bi (smeared r²SCAN without spin, in the double-zeta basis), it raised the repulsion by 8 to 48% at 2 to 5 eV, and moved it by up to 5% near 35 eV, and by at most 0.6% over 200 eV. So the last few eV are probably too low, and the free atom's spin needn't be the real one's."], "free_atoms_in_r²SCAN": {"Ga": {"spin": 1, "highest_filled_level_eV": -3.18}, "Tl": {"spin": 1, "highest_filled_level_eV": -2.89}}, "energies_eV": [{"distance_Å": 0.35, "r²SCAN": 8705.3, "LDA": 8685.3, "PBE0": 8699.9, "ωB97M-V": 8704.5, "Hartree–Fock": 8710.1, "ZBL": 9519.2, "Kr–C": 8588.9, "Molière": 9768.4}, {"distance_Å": 0.4, "r²SCAN": 5985.5, "LDA": 5969.5, "PBE0": 5981.6, "ωB97M-V": 5985.3, "Hartree–Fock": 5989.9, "ZBL": 6558.6, "Kr–C": 5864.0, "Molière": 6976.1}, {"distance_Å": 0.45, "r²SCAN": 4234.0, "LDA": 4220.2, "PBE0": 4230.9, "ωB97M-V": 4234.0, "Hartree–Fock": 4238.8, "ZBL": 4646.6, "Kr–C": 4111.9, "Molière": 5087.7}, {"distance_Å": 0.5, "r²SCAN": 3032.0, "LDA": 3020.3, "PBE0": 3029.6, "ωB97M-V": 3032.3, "Hartree–Fock": 3036.8, "ZBL": 3367.2, "Kr–C": 2947.7, "Molière": 3768.1}, {"distance_Å": 0.6, "r²SCAN": 1596.2, "LDA": 1588.5, "PBE0": 1594.9, "ωB97M-V": 1596.7, "Hartree–Fock": 1598.3, "ZBL": 1863.7, "Kr–C": 1596.6, "Molière": 2135.8}, {"distance_Å": 0.7, "r²SCAN": 898.9, "LDA": 893.4, "PBE0": 898.4, "ωB97M-V": 899.6, "Hartree–Fock": 901.0, "ZBL": 1087.3, "Kr–C": 912.0, "Molière": 1248.1}, {"distance_Å": 0.8, "r²SCAN": 538.1, "LDA": 533.7, "PBE0": 537.9, "ωB97M-V": 538.8, "Hartree–Fock": 540.8, "MP2": 539.7, "CCSD(T)": 540.1, "ZBL": 659.8, "Kr–C": 541.3, "Molière": 745.1}, {"distance_Å": 0.9, "r²SCAN": 334.8, "LDA": 331.1, "PBE0": 335.1, "ωB97M-V": 335.7, "Hartree–Fock": 338.5, "MP2": 336.1, "CCSD(T)": 336.7, "ZBL": 413.0, "Kr–C": 330.2, "Molière": 452.0}, {"distance_Å": 1.0, "r²SCAN": 211.4, "LDA": 208.4, "PBE0": 211.8, "ωB97M-V": 212.4, "Hartree–Fock": 215.4, "MP2": 212.0, "CCSD(T)": 212.9, "ZBL": 265.3, "Kr–C": 205.6, "Molière": 277.6}, {"distance_Å": 1.1, "r²SCAN": 132.8, "LDA": 130.4, "PBE0": 133.2, "ωB97M-V": 133.7, "Hartree–Fock": 135.9, "MP2": 132.8, "CCSD(T)": 133.6, "ZBL": 174.4, "Kr–C": 130.0, "Molière": 172.3}, {"distance_Å": 1.2, "r²SCAN": 83.73, "LDA": 81.84, "PBE0": 84.22, "ωB97M-V": 84.64, "Hartree–Fock": 86.41, "MP2": 83.59, "CCSD(T)": 84.35, "ZBL": 117.0, "Kr–C": 83.16, "Molière": 107.8}, {"distance_Å": 1.3, "r²SCAN": 53.2, "LDA": 51.66, "PBE0": 53.71, "ωB97M-V": 54.07, "Hartree–Fock": 55.62, "MP2": 53.02, "CCSD(T)": 53.71, "ZBL": 79.92, "Kr–C": 53.68, "Molière": 67.91}, {"distance_Å": 1.4, "r²SCAN": 33.92, "LDA": 32.61, "PBE0": 34.43, "ωB97M-V": 34.75, "Hartree–Fock": 36.2, "MP2": 33.76, "CCSD(T)": 34.39, "ZBL": 55.53, "Kr–C": 34.91, "Molière": 43.04}, {"distance_Å": 1.5, "r²SCAN": 21.56, "LDA": 20.43, "PBE0": 22.06, "ωB97M-V": 22.35, "Hartree–Fock": 23.75, "MP2": 21.45, "CCSD(T)": 22.02, "ZBL": 39.18, "Kr–C": 22.83, "Molière": 27.42}, {"distance_Å": 1.6, "r²SCAN": 13.55, "LDA": 12.54, "PBE0": 14.02, "ωB97M-V": 14.3, "Hartree–Fock": 15.64, "MP2": 13.52, "CCSD(T)": 14.0, "ZBL": 28.03, "Kr–C": 15.01, "Molière": 17.54}, {"distance_Å": 1.8, "r²SCAN": 4.844, "LDA": 4.039, "PBE0": 5.248, "ωB97M-V": 5.516, "Hartree–Fock": 6.73, "MP2": 4.991, "CCSD(T)": 5.291, "ZBL": 14.87, "Kr–C": 6.568, "Molière": 7.264}, {"distance_Å": 2.0, "r²SCAN": 1.065, "LDA": 0.4, "PBE0": 1.395, "ωB97M-V": 1.658, "Hartree–Fock": 2.72, "MP2": 1.277, "CCSD(T)": 1.478, "ZBL": 8.201, "Kr–C": 2.911, "Molière": 3.046}, {"distance_Å": 2.2, "r²SCAN": -0.535, "LDA": -1.1, "PBE0": -0.274, "ωB97M-V": -0.016, "Hartree–Fock": 0.906, "MP2": -0.378, "CCSD(T)": -0.175, "ZBL": 4.66, "Kr–C": 1.304, "Molière": 1.29}, {"distance_Å": 2.4, "r²SCAN": -1.134, "LDA": -1.631, "PBE0": -0.931, "ωB97M-V": -0.68, "Hartree–Fock": 0.116, "MP2": -1.023, "CCSD(T)": -0.833, "ZBL": 2.708, "Kr–C": 0.589, "Molière": 0.551}], "closest_approach": {"about": "The turning point of a head-on collision with that energy in the centre-of-mass frame, by interpolating each method's energies.", "values": [{"energy_eV": 1, "distance_Å": {"r²SCAN": 2.006, "LDA": 1.952, "PBE0": 2.034, "ωB97M-V": 2.059, "Hartree–Fock": 2.185, "MP2": 2.024, "CCSD(T)": 2.043, "ZBL": 2.783, "Kr–C": 2.266, "Molière": 2.26}, "formulas'_errors_in_%_of_r²SCAN's_distance": {"ZBL": 38.8, "Kr–C": 13.0, "Molière": 12.7}, "of_the_methods_but_Hartree–Fock": {"spread_in_%_of_r²SCAN's_distance": 5.4, "against_ZBL": "all stop the atoms closer together"}}, {"energy_eV": 3, "distance_Å": {"r²SCAN": 1.877, "LDA": 1.842, "PBE0": 1.896, "ωB97M-V": 1.91, "Hartree–Fock": 1.98, "MP2": 1.887, "CCSD(T)": 1.899, "ZBL": 2.362, "Kr–C": 1.993, "Molière": 2.003}, "formulas'_errors_in_%_of_r²SCAN's_distance": {"ZBL": 25.8, "Kr–C": 6.2, "Molière": 6.7}, "of_the_methods_but_Hartree–Fock": {"spread_in_%_of_r²SCAN's_distance": 3.6, "against_ZBL": "all stop the atoms closer together"}}, {"energy_eV": 10, "distance_Å": {"r²SCAN": 1.662, "LDA": 1.644, "PBE0": 1.672, "ωB97M-V": 1.678, "Hartree–Fock": 1.707, "MP2": 1.663, "CCSD(T)": 1.672, "ZBL": 1.932, "Kr–C": 1.698, "Molière": 1.727}, "formulas'_errors_in_%_of_r²SCAN's_distance": {"ZBL": 16.2, "Kr–C": 2.1, "Molière": 3.9}, "of_the_methods_but_Hartree–Fock": {"spread_in_%_of_r²SCAN's_distance": 2.0, "against_ZBL": "all stop the atoms closer together"}}, {"energy_eV": 30, "distance_Å": {"r²SCAN": 1.427, "LDA": 1.418, "PBE0": 1.431, "ωB97M-V": 1.433, "Hartree–Fock": 1.444, "MP2": 1.426, "CCSD(T)": 1.431, "ZBL": 1.579, "Kr–C": 1.436, "Molière": 1.48}, "formulas'_errors_in_%_of_r²SCAN's_distance": {"ZBL": 10.7, "Kr–C": 0.6, "Molière": 3.7}, "of_the_methods_but_Hartree–Fock": {"spread_in_%_of_r²SCAN's_distance": 1.1, "against_ZBL": "all stop the atoms closer together"}}, {"energy_eV": 100, "distance_Å": {"r²SCAN": 1.161, "LDA": 1.157, "PBE0": 1.162, "ωB97M-V": 1.163, "Hartree–Fock": 1.167, "MP2": 1.161, "CCSD(T)": 1.163, "ZBL": 1.241, "Kr–C": 1.158, "Molière": 1.216}, "formulas'_errors_in_%_of_r²SCAN's_distance": {"ZBL": 6.8, "Kr–C": -0.2, "Molière": 4.7}, "of_the_methods_but_Hartree–Fock": {"spread_in_%_of_r²SCAN's_distance": 0.6, "against_ZBL": "all stop the atoms closer together"}}, {"energy_eV": 300, "distance_Å": {"r²SCAN": 0.924, "LDA": 0.921, "PBE0": 0.924, "ωB97M-V": 0.924, "Hartree–Fock": 0.927, "MP2": 0.925, "CCSD(T)": 0.925, "ZBL": 0.972, "Kr–C": 0.92, "Molière": 0.984}, "formulas'_errors_in_%_of_r²SCAN's_distance": {"ZBL": 5.2, "Kr–C": -0.4, "Molière": 6.5}, "of_the_methods_but_Hartree–Fock": {"spread_in_%_of_r²SCAN's_distance": 0.4, "against_ZBL": "all stop the atoms closer together"}}, {"energy_eV": 1000, "distance_Å": {"r²SCAN": 0.681, "LDA": 0.679, "PBE0": 0.68, "ωB97M-V": 0.681, "Hartree–Fock": 0.681, "ZBL": 0.716, "Kr–C": 0.683, "Molière": 0.743}, "formulas'_errors_in_%_of_r²SCAN's_distance": {"ZBL": 5.3, "Kr–C": 0.4, "Molière": 9.1}, "of_the_methods_but_Hartree–Fock": {"spread_in_%_of_r²SCAN's_distance": 0.2, "against_ZBL": "all stop the atoms closer together"}}, {"energy_eV": 3000, "distance_Å": {"r²SCAN": 0.502, "LDA": 0.501, "PBE0": 0.501, "ωB97M-V": 0.502, "Hartree–Fock": 0.502, "ZBL": 0.519, "Kr–C": 0.4973, "Molière": 0.539}, "formulas'_errors_in_%_of_r²SCAN's_distance": {"ZBL": 3.4, "Kr–C": -0.9, "Molière": 7.5}, "of_the_methods_but_Hartree–Fock": {"spread_in_%_of_r²SCAN's_distance": 0.1, "against_ZBL": "all stop the atoms closer together"}}]}, "momentum_transfer_cross_section": {"about": "The classical scattering integral of 1 − cos θ over the impact area, at that energy in the centre-of-mass frame, by our own quadrature. A calculated curve counts only where it's positive, so the pair's attraction is left out. The nuclear stopping is the energy that the moving atom loses to one at rest, integrated over the impact area, and so is that area times half its loss in a head-on collision. It's for the elements' mean masses, and leaves out electronic stopping.", "values": [{"energy_eV": 100, "area_Å²": {"r²SCAN": 4.83, "LDA": 4.79, "PBE0": 4.84, "ωB97M-V": 4.84, "Hartree–Fock": 4.87, "MP2": 4.82, "CCSD(T)": 4.84, "ZBL": 5.58, "Kr–C": 4.8, "Molière": 5.22}, "formulas'_errors_in_%_of_r²SCAN's_area": {"ZBL": 15.5, "Kr–C": -0.6, "Molière": 8.1}, "nuclear_stopping": {"Ga on Tl": {"energy_in_the_laboratory_eV": 134, "eV_Å²": {"r²SCAN": 246.0, "ZBL": 284.0}}, "Tl on Ga": {"energy_in_the_laboratory_eV": 393, "eV_Å²": {"r²SCAN": 720.0, "ZBL": 832.0}}}}, {"energy_eV": 300, "area_Å²": {"r²SCAN": 3.15, "LDA": 3.13, "PBE0": 3.15, "ωB97M-V": 3.16, "Hartree–Fock": 3.17, "MP2": 3.15, "CCSD(T)": 3.16, "ZBL": 3.49, "Kr–C": 3.11, "Molière": 3.51}, "formulas'_errors_in_%_of_r²SCAN's_area": {"ZBL": 10.7, "Kr–C": -1.3, "Molière": 11.3}, "nuclear_stopping": {"Ga on Tl": {"energy_in_the_laboratory_eV": 402, "eV_Å²": {"r²SCAN": 481.0, "ZBL": 533.0}}, "Tl on Ga": {"energy_in_the_laboratory_eV": 1179, "eV_Å²": {"r²SCAN": 1410.0, "ZBL": 1560.0}}}}, {"energy_eV": 1000, "area_Å²": {"r²SCAN": 1.77, "LDA": 1.77, "PBE0": 1.77, "ωB97M-V": 1.77, "Hartree–Fock": 1.78, "ZBL": 1.96, "Kr–C": 1.78, "Molière": 2.08}, "formulas'_errors_in_%_of_r²SCAN's_area": {"ZBL": 10.4, "Kr–C": 0.2, "Molière": 17.3}, "nuclear_stopping": {"Ga on Tl": {"energy_in_the_laboratory_eV": 1341, "eV_Å²": {"r²SCAN": 902.0, "ZBL": 996.0}}, "Tl on Ga": {"energy_in_the_laboratory_eV": 3931, "eV_Å²": {"r²SCAN": 2640.0, "ZBL": 2920.0}}}}, {"energy_eV": 3000, "area_Å²": {"r²SCAN": 0.981, "LDA": 0.979, "PBE0": 0.981, "ωB97M-V": 0.981, "Hartree–Fock": 0.981, "ZBL": 1.07, "Kr–C": 0.977, "Molière": 1.16}, "formulas'_errors_in_%_of_r²SCAN's_area": {"ZBL": 8.7, "Kr–C": -0.4, "Molière": 18.2}, "nuclear_stopping": {"Ga on Tl": {"energy_in_the_laboratory_eV": 4023, "eV_Å²": {"r²SCAN": 1500.0, "ZBL": 1630.0}}, "Tl on Ga": {"energy_in_the_laboratory_eV": 11794, "eV_Å²": {"r²SCAN": 4390.0, "ZBL": 4770.0}}}}]}, "electronic_states": {"about": "In r²SCAN. The screening is the energy as a share of the bare nuclei's repulsion. The spin is the excess of electrons with one spin over those with the other, or 2S. Where S² is well over S(S + 1), the determinant mixes several spin states, and its spin needn't be the true ground state's. Other methods' spins are given where their lowest configuration's differs. A dipole is positive if the second atom's end is. The next configuration's energy is over the lowest's, and is given only where one that was run lies within 1 eV. It has to differ in its numbers of σ, π, δ or φ electrons, or of doubly filled orbitals.", "values": [{"distance_Å": 0.35, "screening": 0.0843, "electrons": "40 σ, 47 π, 20 δ, 5 φ", "spin": 2, "S²": 2.82, "highest_filled_level_eV": -3.87, "dipole_D": -0.96, "next_configuration_eV": 0.18, "starts_tried": 21}, {"distance_Å": 0.4, "screening": 0.0662, "electrons": "40 σ, 47 π, 20 δ, 5 φ", "spin": 2, "S²": 2.06, "highest_filled_level_eV": -4.07, "dipole_D": -2.83, "spin_in_other_methods": {"Hartree–Fock": 0}, "next_configuration_eV": 0.84, "starts_tried": 15}, {"distance_Å": 0.45, "screening": 0.0527, "electrons": "40 σ, 48 π, 20 δ, 4 φ", "spin": 0, "S²": 0.0, "highest_filled_level_eV": -5.28, "dipole_D": -4.52, "starts_tried": 8}, {"distance_Å": 0.5, "screening": 0.0419, "electrons": "40 σ, 48 π, 20 δ, 4 φ", "spin": 0, "S²": 0.0, "highest_filled_level_eV": -5.19, "dipole_D": -4.58, "starts_tried": 5}, {"distance_Å": 0.6, "screening": 0.0265, "electrons": "40 σ, 48 π, 20 δ, 4 φ", "spin": 0, "S²": 0.0, "highest_filled_level_eV": -5.4, "dipole_D": -3.31, "starts_tried": 5}, {"distance_Å": 0.7, "screening": 0.0174, "electrons": "40 σ, 48 π, 20 δ, 4 φ", "spin": 0, "S²": 0.0, "highest_filled_level_eV": -5.88, "dipole_D": -2.51, "starts_tried": 5}, {"distance_Å": 0.8, "screening": 0.0119, "electrons": "40 σ, 48 π, 20 δ, 4 φ", "spin": 0, "S²": 0.0, "highest_filled_level_eV": -6.42, "dipole_D": -1.33, "starts_tried": 6}, {"distance_Å": 0.9, "screening": 0.00833, "electrons": "40 σ, 48 π, 20 δ, 4 φ", "spin": 0, "S²": 0.0, "highest_filled_level_eV": -6.38, "dipole_D": -0.22, "starts_tried": 8}, {"distance_Å": 1.0, "screening": 0.00585, "electrons": "41 σ, 47 π, 20 δ, 4 φ", "spin": 2, "S²": 2.01, "highest_filled_level_eV": -5.45, "dipole_D": -0.72, "next_configuration_eV": 0.91, "starts_tried": 11}, {"distance_Å": 1.1, "screening": 0.00404, "electrons": "42 σ, 46 π, 20 δ, 4 φ", "spin": 2, "S²": 2.01, "highest_filled_level_eV": -5.51, "dipole_D": -0.46, "next_configuration_eV": 0.49, "starts_tried": 11}, {"distance_Å": 1.2, "screening": 0.00278, "electrons": "42 σ, 46 π, 20 δ, 4 φ", "spin": 2, "S²": 2.01, "highest_filled_level_eV": -5.83, "dipole_D": -0.01, "starts_tried": 10}, {"distance_Å": 1.3, "screening": 0.00191, "electrons": "42 σ, 46 π, 20 δ, 4 φ", "spin": 2, "S²": 2.01, "highest_filled_level_eV": -5.8, "dipole_D": 0.22, "starts_tried": 10}, {"distance_Å": 1.4, "screening": 0.00131, "electrons": "42 σ, 46 π, 20 δ, 4 φ", "spin": 2, "S²": 2.01, "highest_filled_level_eV": -5.57, "dipole_D": 0.34, "starts_tried": 10}, {"distance_Å": 1.5, "screening": 0.000895, "electrons": "42 σ, 46 π, 20 δ, 4 φ", "spin": 2, "S²": 2.01, "highest_filled_level_eV": -5.37, "dipole_D": 0.41, "starts_tried": 12}, {"distance_Å": 1.6, "screening": 0.000599, "electrons": "42 σ, 46 π, 20 δ, 4 φ", "spin": 2, "S²": 2.01, "highest_filled_level_eV": -5.2, "dipole_D": 0.44, "starts_tried": 12}, {"distance_Å": 1.8, "screening": 0.000241, "electrons": "42 σ, 46 π, 20 δ, 4 φ", "spin": 2, "S²": 2.01, "highest_filled_level_eV": -4.91, "dipole_D": 0.48, "next_configuration_eV": 0.95, "starts_tried": 13}, {"distance_Å": 2.0, "screening": 5.89e-05, "electrons": "42 σ, 46 π, 20 δ, 4 φ", "spin": 2, "S²": 2.01, "highest_filled_level_eV": -4.64, "dipole_D": 0.51, "next_configuration_eV": 0.9, "starts_tried": 12}, {"distance_Å": 2.2, "screening": -3.25e-05, "electrons": "42 σ, 46 π, 20 δ, 4 φ", "spin": 2, "S²": 2.01, "highest_filled_level_eV": -4.4, "dipole_D": 0.56, "next_configuration_eV": 0.75, "starts_tried": 12}, {"distance_Å": 2.4, "screening": -7.53e-05, "electrons": "42 σ, 46 π, 20 δ, 4 φ", "spin": 2, "S²": 2.01, "highest_filled_level_eV": -4.19, "dipole_D": 0.64, "next_configuration_eV": 0.34, "starts_tried": 12}]}, "convergence_with_the_basis": [{"distance_Å": 0.5, "r²SCAN_eV": {"double_zeta": 3071.4, "triple_zeta": 3032.0, "quadruple_zeta": 3027.6}, "triple_over_quadruple_in_%": 0.1}, {"distance_Å": 0.9, "r²SCAN_eV": {"double_zeta": 339.5, "triple_zeta": 334.8, "quadruple_zeta": 333.4}, "triple_over_quadruple_in_%": 0.4}, {"distance_Å": 1.4, "r²SCAN_eV": {"double_zeta": 34.33, "triple_zeta": 33.92, "quadruple_zeta": 33.77}, "triple_over_quadruple_in_%": 0.5}, {"distance_Å": 1.8, "r²SCAN_eV": {"double_zeta": 4.963, "triple_zeta": 4.844, "quadruple_zeta": 4.8}, "triple_over_quadruple_in_%": 0.9}], "against_VASP": {"about": "How close VASP's PAW files can come. These are other runs than those above: r²SCAN without spin and with Fermi smearing of 0.3 eV, for the pair and its atoms, so that both codes treat spin and occupations alike. The values are free energies. VASP had its PBE-made files, a cubic box of 11 Å and the stated cutoff. Its error is against PySCF with all electrons, and includes those of its frozen cores, its overlapping spheres, its cutoff and its box, and that of PySCF's basis. The box's reached 3.5% in tests with Cs, at 3 eV. VASP's error is given as a percentage only where the all-electron repulsion is over 3 eV. A null is a run that didn't converge or finish, as VASP's may not where its spheres overlap far.", "values": [{"distance_Å": 1.1, "all_electrons_eV": 133.3, "VASP_eV": {"Ga and Tl at 400 eV": 43.47, "Ga_d and Tl_d at 400 eV": 82.39, "Ga_sv_GW and Tl_sv_GW at 900 eV": 138.3}, "error_in_%": {"Ga and Tl at 400 eV": -67.4, "Ga_d and Tl_d at 400 eV": -38.2, "Ga_sv_GW and Tl_sv_GW at 900 eV": 3.7}}, {"distance_Å": 1.2, "all_electrons_eV": 84.41, "VASP_eV": {"Ga and Tl at 400 eV": 34.18, "Ga_d and Tl_d at 400 eV": 56.36, "Ga_sv_GW and Tl_sv_GW at 900 eV": 84.49}, "error_in_%": {"Ga and Tl at 400 eV": -59.5, "Ga_d and Tl_d at 400 eV": -33.2, "Ga_sv_GW and Tl_sv_GW at 900 eV": 0.1}}, {"distance_Å": 1.3, "all_electrons_eV": 53.88, "VASP_eV": {"Ga and Tl at 400 eV": 26.41, "Ga_d and Tl_d at 400 eV": 39.95, "Ga_sv_GW and Tl_sv_GW at 900 eV": 53.46}, "error_in_%": {"Ga and Tl at 400 eV": -51.0, "Ga_d and Tl_d at 400 eV": -25.9, "Ga_sv_GW and Tl_sv_GW at 900 eV": -0.8}}, {"distance_Å": 1.4, "all_electrons_eV": 34.58, "VASP_eV": {"Ga and Tl at 400 eV": 19.97, "Ga_d and Tl_d at 400 eV": 28.53, "Ga_sv_GW and Tl_sv_GW at 900 eV": 34.48}, "error_in_%": {"Ga and Tl at 400 eV": -42.2, "Ga_d and Tl_d at 400 eV": -17.5, "Ga_sv_GW and Tl_sv_GW at 900 eV": -0.3}}, {"distance_Å": 1.5, "all_electrons_eV": 22.19, "VASP_eV": {"Ga and Tl at 400 eV": 14.7, "Ga_d and Tl_d at 400 eV": 20.08, "Ga_sv_GW and Tl_sv_GW at 900 eV": 22.27}, "error_in_%": {"Ga and Tl at 400 eV": -33.8, "Ga_d and Tl_d at 400 eV": -9.5, "Ga_sv_GW and Tl_sv_GW at 900 eV": 0.3}}, {"distance_Å": 1.6, "all_electrons_eV": 14.16, "VASP_eV": {"Ga and Tl at 400 eV": 10.47, "Ga_d and Tl_d at 400 eV": 13.73, "Ga_sv_GW and Tl_sv_GW at 900 eV": 14.25}, "error_in_%": {"Ga and Tl at 400 eV": -26.0, "Ga_d and Tl_d at 400 eV": -3.0, "Ga_sv_GW and Tl_sv_GW at 900 eV": 0.6}}, {"distance_Å": 1.8, "all_electrons_eV": 5.426, "VASP_eV": {"Ga and Tl at 400 eV": 4.641, "Ga_d and Tl_d at 400 eV": 5.654, "Ga_sv_GW and Tl_sv_GW at 900 eV": 5.462}, "error_in_%": {"Ga and Tl at 400 eV": -14.5, "Ga_d and Tl_d at 400 eV": 4.2, "Ga_sv_GW and Tl_sv_GW at 900 eV": 0.7}}, {"distance_Å": 2.0, "all_electrons_eV": 1.616, "VASP_eV": {"Ga and Tl at 400 eV": 1.486, "Ga_d and Tl_d at 400 eV": 1.698, "Ga_sv_GW and Tl_sv_GW at 900 eV": 1.623}}, {"distance_Å": 2.2, "all_electrons_eV": -0.047, "VASP_eV": {"Ga and Tl at 400 eV": -0.03, "Ga_d and Tl_d at 400 eV": -0.028, "Ga_sv_GW and Tl_sv_GW at 900 eV": -0.045}}, {"distance_Å": 2.4, "all_electrons_eV": -0.761, "VASP_eV": {"Ga and Tl at 400 eV": -0.722, "Ga_d and Tl_d at 400 eV": -0.756, "Ga_sv_GW and Tl_sv_GW at 900 eV": -0.759}}]}, "run_times": ["a free atom's levels in PySCF, in r²SCAN and then Hartree–Fock, to choose its frozen core, 2 runs (1 atoms): 3 to 9 s each on 16 vCPUs (AMD EPYC).", "all-electron runs of a free atom in PySCF: a search of its configurations in r²SCAN, and then LDA, PBE0, ωB97M-V, Hartree–Fock, MP2 and CCSD(T), 2 runs (1 atoms): 23 to 54 s each on 16 vCPUs (AMD EPYC).", "all-electron runs of the pair at each distance in PySCF: a search of its configurations in r²SCAN, and then LDA, PBE0, ωB97M-V, Hartree–Fock, MP2 and CCSD(T) (2 atoms): 3,988 s on 32 vCPUs (Intel Xeon).", "a search of the pair's configurations, in all-electron Hartree–Fock in PySCF (2 atoms): 2,578 s on 32 vCPUs (Intel Xeon).", "all-electron r²SCAN single points without spin in PySCF, of the pair and its atoms (2 atoms): 155 s on 16 vCPUs (AMD EPYC)."]}